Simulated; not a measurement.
{"formula": "FeNi3", "space_group": "Pm-3m", "property": "relaxed structure and ground state", "method": {"name": "vdW-DF3-opt2", "program": "VASP 6.6.1", "in_general": "The crystal is relaxed with density functional theory in VASP, a plane-wave PAW code, using vdW-DF3-opt2, a nonlocal van der Waals functional, with spin. DFT starts from a learned potential's guess (PET-MAD or PET-OMat) where that lies near the starting structure, and from the starting structure too where the guess goes far. A few collinear magnetic orders are tried wherever a moment survives, and the relaxation keeps the starting symmetry unless such an order lowers it. All this is at 0 K, for perfectly ordered crystals, without zero-point energy, spin–orbit coupling or a Hubbard U. VASP gives the energies, forces and stresses, and our own optimiser moves the atoms and the cell, with the stress corrected for the finite cutoff.", "caveats": ["This functional's exchange is a GGA's, which makes a magnetic insulator's gap far too narrow, or closes it. In our test rev-vdW-DF2 gave NiCl₂ 1.0 eV, where HSE06 gave 4.2."]}, "notes": ["This functional's exchange is a GGA's, which makes a magnetic insulator's gap far too narrow, or closes it. In our test rev-vdW-DF2 gave NiCl₂ 1.0 eV, where HSE06 gave 4.2."], "structure": {"cell": {"a": 3.514}, "sites": [["Fe", "1a", 0, 0, 0], ["Ni", "3c", 0, 0.5, 0.5]], "relaxed_in": "vdW-DF3-opt2", "starting_structure": "a measured one from the Crystallography Open Database", "before_relaxation": {"space_group": "Pm-3m", "cell": {"a": 3.545}, "sites": [["Fe", "1a", 0, 0, 0], ["Ni", "3c", 0, 0.5, 0.5]]}}, "values": {"volume_Å3_per_atom": 10.85, "density_g_per_cm3": 8.87, "formation_energy_eV_per_atom": -0.085, "band_gap_eV": 0.0, "magnetic_order": "ferromagnetic", "net_spin_moment_μB_per_formula_unit": 4.74, "largest_atomic_spin_moment_μB": 2.86}, "measured": ["Measured at an unlisted temperature: a = 3.545 Å (Ahmed and Bevan, Mineralogical Magazine, 1981; COD 9013941). The relaxed volume is 2.6% smaller."], "notes_on_the_results": {"notes": ["Relaxed FeNi₃: space group Pm-3m, 4 atoms in the primitive cell, 10.85 Å³ per atom, 8.87 g/cm³", "Neighbours: Fe has 12 Ni at 2.48 Å [cuboctahedron]. Ni has 4 Fe at 2.48 Å and 8 Ni at 2.48 Å [cuboctahedron]. The shortest Fe–Fe distance is 3.51 Å.", "Formation energy: −0.085 eV per atom, from ferromagnetic bcc Fe (space group Im-3m) and ferromagnetic fcc Ni (space group Fm-3m).", "Magnetism: ferromagnetic, with a net moment of 4.74 μB per formula unit (μ₀M = 1.272 T). The moments within atomic spheres, whose radii are about 0.4 of each atom's shortest bond and so grow with it, are Fe 2.86, Ni 0.67 μB.", "This is the lowest state found from seven collinear starts. On the structure relaxed from parallel spins, rougher runs with fewer k-points give the states these energies in meV per Fe or Ni atom, by the share of Fe–Fe pairs that are opposed: parallel, 0; 1/6 at 3.51 Å, +33; 1/3 at 3.51 Å, +58; 2/3 at 3.51 Å, +63; all at 3.51 Å, +94. With the full k-points, and relaxed only where that promised a gain, the best other state of short period lies 58 meV per Fe or Ni atom higher. An order that turns over less often, as with two layers up and two down, or unevenly, as with one spin in four, lies closer to parallel spins, at +33 meV per Fe or Ni atom in the rougher runs, but isn't counted as the best other state. The list leaves out the state without moments, which lies at +250.", "Band gap (vdW-DF3-opt2): none, so it is a metal. The density of states at the Fermi level, averaged over about 0.1 eV, is 0.77 per eV per atom. Its spin polarisation is 60%, in favour of the minority spin."]}, "run_times": {"this_calculation": ["VASP, vdW-DF3-opt2 single point, 11 runs: from 18 s (4 atoms, 9×9×9 k-mesh, light settings) to 4.5 min (8 atoms, 512 k-points, spin-polarised) on 16 vCPUs, summing to 14 min.", "VASP, vdW-DF3-opt2 single point (16 atoms, 256 k-points, spin-polarised, light settings): 4.8 min on 32 vCPUs (Intel Xeon).", "The learned potential PET-OMat, finite-difference Hessian to precondition DFT's relaxation, 3 runs: from 4 s (4 atoms) to 11 s (8 atoms) on 4 vCPUs (AMD EPYC), summing to 20 s.", "VASP, vdW-DF3-opt2 relaxation, 3 runs (spin-polarised, 3 steps): from 3.1 min (4 atoms, 500 k-points) to 11 min (8 atoms, 512 k-points) on 16 vCPUs, summing to 18 min.", "VASP, vdW-DF3-opt2 single point with band energies (4 atoms, 2,916 k-points, bands at 118 k-points, spin-polarised): 2.1 min on 16 vCPUs (AMD EPYC).", "Together these used 12 vCPU-hours."]}}